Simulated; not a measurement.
{"formula": "Au3GeP7", "space_group": "P2_1/m", "property": "band gap", "method": {"name": "HSE06, without phonons or spin–orbit coupling, but for the values that name the coupling", "program": "dft", "known_error": "In our tests HSE06 closed several narrow gaps, of up to 0.3 eV, and an optical one of 0.75 eV. A zero can also be false where the real crystal has a lower symmetry."}, "values": {"band_gap_eV": 0.0, "band_gap_with_spin_orbit_eV": 0.0}, "structure": {"cell": {"a": 6.237, "b": 10.892, "c": 6.345, "beta": 108.16}, "sites": [["Au", "2e", 0.0674, 0.25, 0.3053], ["Au", "4f", 0.3122, 0.6064, 0.6904], ["Ge", "2e", 0.6956, 0.25, 0.9557], ["P", "2e", 0.2861, 0.25, 0.7163], ["P", "4f", 0.1686, 0.0794, 0.831], ["P", "4f", 0.2014, 0.5962, 0.2854], ["P", "4f", 0.283, 0.0884, 0.1944]], "relaxed_in": "r²SCAN", "starting_structure": "a guess, made by putting other elements into another crystal's structure, and relaxing or resizing it with learned potentials"}, "ground_state": {"method": "r²SCAN", "program": "dft", "energy_above_hull_meV_per_atom": 23, "band_gap_eV": 0.0, "band_gap_with_spin_orbit_eV": 0.0, "magnetic_order": "none"}, "notes_on_the_results": {"notes": ["The valence and conduction bands overlap, by at least 0.06 eV.", "When HSE06 is made self-consistent with spin–orbit coupling, any gap is still under 0.05 eV."]}, "run_times": {"this_property": ["HSE06 single point with band energies (22 atoms, 40 k-points, bands at 7 k-points): 50 s on 32 vCPUs (AMD EPYC).", "HSE06+SOC single point with band energies (22 atoms, 40 k-points, bands at 2 k-points): 9.7 min on 16 vCPUs (AMD EPYC).", "Together these used 3.0 vCPU-hours."]}}